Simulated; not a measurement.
{"series": "Core levels after a step on α-cristobalite SiO₂(101) with 4.9 single silanols per nm²: first MoOCl₄ binds at O–H and loses Cl as HCl; and in this step HY replaces the grafted group's Cl with Y, releasing HCl", "what_changes": "the molecule HY", "about": "These values are gathered from the members' own records, and the series may have further members that aren't given here. A pair of members is compared in the methods that have both. The methods disagree on it if two put it in opposite orders, each by more than any stated margin, and it's otherwise too close to tell if one is within that margin. Signs are counted likewise. A percentage is null where the mean size is within the margin. Agreement between methods doesn't show that they're right.", "quantities": [{"quantity": "Mo 3d5/2 binding energy from the clean face's vacuum level, in eV", "methods_and_checks": ["Plane-wave PAW DFT in VASP 6.6.1, as the difference of total energies with and without a core hole, corrected on a surface for the hole's periodic images. Each functional takes the same structure, which r²SCAN+rVV10 in our DFT code relaxed, mostly from a learned potential's proposal. Each element's binding energies are tied to one measured line, so the functionals' agreement on their size shows little, and it's their changes between members that test them. The runs have a frozen core, and on our test molecules r²SCAN's 2p shifts of Al, Si, P and S were on average 6 to 7% larger than all-electron PySCF's, by up to 0.6 eV, and some metals' were off by as large a share or more. A small shift whose initial- and final-state parts nearly cancel can be off by a larger one. A member with unlike atoms of an element gives the sort that its note names. Unless the quantity names an element, that atom can be of another element from one member to the next, as the one that binds comes first. Outside metals each face has its own zero, its vacuum level, so a change of binding energy between faces includes that of their potentials, and spectra wouldn't show it as it stands. Members can differ in their site and coverage, and their own records have the known errors."], "members": [{"member": "H₂O", "note": "3d5/2 of Mo in Cl2HMoO2, bonded to 2 O and 2 Cl, and to O of the surface; its own record has a doubt; its sort is unchecked against measurements. Its energy was slow to settle, probably as electrons drifted into a level that the hole pulls down, so every functional's value may include some or all of that transfer.", "HSE06": 239.9, "PBEsol": 238.52}, {"member": "H₂S", "note": "3d5/2 of Mo in Cl2HMoOS, bonded to O, 2 Cl and S, and to O of the surface; its own record has a doubt; its sort is unchecked against measurements. Its energy was slow to settle, probably as electrons drifted into a level that the hole pulls down, so every functional's value may include some or all of that transfer. Its values, but for PBEsol's, are from a second start, which stops sooner, with less transfer of electrons, and where a transfer is real the first may be the better.", "HSE06": 239.72, "PBEsol": 238.39}, {"member": "NH₃", "note": "3d5/2 of Mo in Cl2H2MoNO, bonded to O, N and 2 Cl, and to O of the surface; its own record has a doubt; its sort is unchecked against measurements. Its energy was slow to settle, probably as electrons drifted into a level that the hole pulls down, so every functional's value may include some or all of that transfer.", "r²SCAN": 238.85, "HSE06": 239.56, "PBEsol": 238.31}]}, {"quantity": "Cl 2p3/2 binding energy from the clean face's vacuum level, in eV", "methods_and_checks": ["Plane-wave PAW DFT in VASP 6.6.1, as the difference of total energies with and without a core hole, corrected on a surface for the hole's periodic images. Each functional takes the same structure, which r²SCAN+rVV10 in our DFT code relaxed, mostly from a learned potential's proposal. Each element's binding energies are tied to one measured line, so the functionals' agreement on their size shows little, and it's their changes between members that test them. The runs have a frozen core, and on our test molecules r²SCAN's 2p shifts of Al, Si, P and S were on average 6 to 7% larger than all-electron PySCF's, by up to 0.6 eV, and some metals' were off by as large a share or more. A small shift whose initial- and final-state parts nearly cancel can be off by a larger one. A member with unlike atoms of an element gives the sort that its note names. Unless the quantity names an element, that atom can be of another element from one member to the next, as the one that binds comes first. Outside metals each face has its own zero, its vacuum level, so a change of binding energy between faces includes that of their potentials, and spectra wouldn't show it as it stands. Members can differ in their site and coverage, and their own records have the known errors."], "members": [{"member": "H₂O", "note": "2p3/2 of Cl in Cl2HMoO2, bonded to Mo; its sort is unchecked against measurements", "r²SCAN": 204.41, "HSE06": 204.49, "PBEsol": 204.44}, {"member": "H₂S", "note": "2p3/2 of Cl in Cl2HMoOS, bonded to Mo; its sort is unchecked against measurements", "r²SCAN": 205.09, "HSE06": 205.18, "PBEsol": 205.1}, {"member": "NH₃", "note": "2p3/2 of Cl in Cl2H2MoNO, bonded to Mo; its sort is unchecked against measurements", "r²SCAN": 204.34, "HSE06": 204.42, "PBEsol": 204.39}], "agreement": {"margin": 0.1, "all methods": {"on_each_member's_sign": {"agree": 3, "disagree": 0}, "on_each_pair's_order": {"agree": 2, "disagree": 0, "too_close_to_tell": 1}}, "HSE06 against r²SCAN": {"on_each_member's_sign": {"agree": 3, "disagree": 0}, "on_each_pair's_order": {"agree": 2, "disagree": 0, "too_close_to_tell": 1}, "mean_difference": 0.0833, "mean_absolute_difference_as_percent_of_the_mean_size": 0.0, "mean_absolute_difference_in_changes_between_members_as_percent_of_their_mean_size": 1.3}, "PBEsol against r²SCAN": {"on_each_member's_sign": {"agree": 3, "disagree": 0}, "on_each_pair's_order": {"agree": 2, "disagree": 0, "too_close_to_tell": 1}, "mean_difference": 0.03, "mean_absolute_difference_as_percent_of_the_mean_size": 0.0, "mean_absolute_difference_in_changes_between_members_as_percent_of_their_mean_size": 5.3}}}, {"quantity": "O 1s binding energy from the clean face's vacuum level, in eV", "methods_and_checks": ["Plane-wave PAW DFT in VASP 6.6.1, as the difference of total energies with and without a core hole, corrected on a surface for the hole's periodic images. Each functional takes the same structure, which r²SCAN+rVV10 in our DFT code relaxed, mostly from a learned potential's proposal. Each element's binding energies are tied to one measured line, so the functionals' agreement on their size shows little, and it's their changes between members that test them. The runs have a frozen core, and on our test molecules r²SCAN's 2p shifts of Al, Si, P and S were on average 6 to 7% larger than all-electron PySCF's, by up to 0.6 eV, and some metals' were off by as large a share or more. A small shift whose initial- and final-state parts nearly cancel can be off by a larger one. A member with unlike atoms of an element gives the sort that its note names. Unless the quantity names an element, that atom can be of another element from one member to the next, as the one that binds comes first. Outside metals each face has its own zero, its vacuum level, so a change of binding energy between faces includes that of their potentials, and spectra wouldn't show it as it stands. Members can differ in their site and coverage, and their own records have the known errors."], "members": [{"member": "H₂O", "note": "1s of O in Cl2HMoO2, bonded to H and Mo; its sort is unchecked against measurements", "r²SCAN": 537.49, "HSE06": 537.53, "PBEsol": 537.48}, {"member": "H₂S", "note": "1s of O in Cl2HMoOS, bonded to Mo; its sort is unchecked against measurements", "r²SCAN": 537.91, "HSE06": 538.05, "PBEsol": 537.89}, {"member": "NH₃", "note": "1s of O in Cl2H2MoNO, bonded to Mo; its sort is unchecked against measurements", "r²SCAN": 538.06, "HSE06": 538.19, "PBEsol": 538.06}], "agreement": {"margin": 0.1, "all methods": {"on_each_member's_sign": {"agree": 3, "disagree": 0}, "on_each_pair's_order": {"agree": 3, "disagree": 0}}, "HSE06 against r²SCAN": {"on_each_member's_sign": {"agree": 3, "disagree": 0}, "on_each_pair's_order": {"agree": 3, "disagree": 0}, "mean_difference": 0.103, "mean_absolute_difference_as_percent_of_the_mean_size": 0.0, "mean_absolute_difference_in_changes_between_members_as_percent_of_their_mean_size": 17.5}, "PBEsol against r²SCAN": {"on_each_member's_sign": {"agree": 3, "disagree": 0}, "on_each_pair's_order": {"agree": 3, "disagree": 0}, "mean_difference": -0.01, "mean_absolute_difference_as_percent_of_the_mean_size": 0.0, "mean_absolute_difference_in_changes_between_members_as_percent_of_their_mean_size": 3.5}}}, {"quantity": "shift from the substrate's own line, of a surface atom that the species has changed, in eV", "methods_and_checks": ["Plane-wave PAW DFT in VASP 6.6.1, as the difference of total energies with and without a core hole, corrected on a surface for the hole's periodic images. Each functional takes the same structure, which r²SCAN+rVV10 in our DFT code relaxed, mostly from a learned potential's proposal. Each element's binding energies are tied to one measured line, so the functionals' agreement on their size shows little, and it's their changes between members that test them. The runs have a frozen core, and on our test molecules r²SCAN's 2p shifts of Al, Si, P and S were on average 6 to 7% larger than all-electron PySCF's, by up to 0.6 eV, and some metals' were off by as large a share or more. A small shift whose initial- and final-state parts nearly cancel can be off by a larger one. A member with unlike atoms of an element gives the sort that its note names. Unless the quantity names an element, that atom can be of another element from one member to the next, as the one that binds comes first. Outside metals each face has its own zero, its vacuum level, so a change of binding energy between faces includes that of their potentials, and spectra wouldn't show it as it stands. Members can differ in their site and coverage, and their own records have the known errors."], "members": [{"member": "H₂O", "note": "1s of surface O bonded to Si, and to Mo of the species; its sort is unchecked against measurements", "r²SCAN": -0.56, "HSE06": -0.53, "PBEsol": -0.5}, {"member": "H₂S", "note": "1s of surface O bonded to Si, and to Mo of the species; its own record has a doubt; its sort is unchecked against measurements. Its energy was slow to settle, probably as electrons drifted into a level that the hole pulls down, so every functional's value may include some or all of that transfer.", "HSE06": 0.12, "PBEsol": 0.15}, {"member": "NH₃", "note": "1s of surface O bonded to Si, and to Mo of the species; its sort is unchecked against measurements", "r²SCAN": -0.66, "HSE06": -0.65, "PBEsol": -0.59}]}]}